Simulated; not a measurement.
{"formula": "K3Sm2SbTe6", "space_group": "C2/m", "property": "band gap", "method": {"name": "HSE06, without phonons or spin–orbit coupling, but for the values that name the coupling", "program": "our DFT code", "known_error": "In our tests on six semiconductors with 4f electrons in the core, HSE06's gap was narrower than the measured one, mostly an edge of absorption, by 0.35 eV on average and by up to 0.6."}, "notes": ["HSE06's band edges were sought on its k-mesh, at points where the ground state's bands lie at or near their edges, and where its own levels pointed to a narrower gap. So a place that symmetry doesn't fix is usually taken from those bands, and is only rough.", "Real 4f levels can lie within the gap, and absorb light below it.", "Coordinates of k are in the reciprocal axes of the conventional cell.", "The remaining notes are on the crystal's structure and ground state.", "Sm is calculated as trivalent, with its 4f electrons held in the core, so their moment and levels are left out. Its PAW file is pslibrary's, regenerated with an added f projector that was set by agreement with VASP.", "Sm's empty 4f level may really lie below the conduction band, and narrow the gap.", "The ground state's values with spin–orbit coupling are our DFT code's without it, plus the changes that VASP finds in r²SCAN, since our DFT code can't add it with our PAW files that hold 4f electrons in the core."], "caution": "The crystal's structure or ground state is in some doubt; see the notes after the results.", "values": {"band_gap_eV": 2.38, "gap_type": "indirect", "valence_top_at": "near k = (0.22, 0, 0)", "conduction_bottom_at": "zone-boundary point k = (0, 1, 0)", "least_direct_gap_eV": 2.5, "least_direct_gap_at": "near k = (0, 0.51, 0)", "band_gap_with_spin_orbit_eV": 2.23, "least_direct_gap_with_spin_orbit_eV": 2.32}, "structure": {"cell": {"a": 7.831, "b": 13.562, "c": 8.501, "beta": 107.89}, "sites": [["K", "2a", 0, 0, 0], ["K", "4g", 0, 0.3323, 0], ["Sm", "4h", 0, 0.1665, 0.5], ["Sb", "2d", 0, 0.5, 0.5], ["Te", "4i", 0.2435, 0, 0.7128], ["Te", "8j", 0.2347, 0.3361, 0.7126]], "relaxed_in": "r²SCAN+rVV10", "starting_structure": "a calculated one from the Alexandria database"}, "ground_state": {"method": "r²SCAN+rVV10", "program": "our DFT code", "energy_above_hull_meV_per_atom": 5, "band_gap_eV": 2.04, "band_gap_with_spin_orbit_eV": 1.89, "magnetic_order_without_4f_moments": "none"}, "notes_on_the_results": {"notes": ["The gap with spin–orbit coupling is HSE06's, less the 0.15 eV that the coupling takes from the gap in VASP's r²SCAN on this structure. That is only an estimate, and may be too wide, since VASP's band edges weren't searched for. The least direct gap with it is estimated in the same way. The coupling can't be added in our DFT code, since our PAW files with 4f electrons in the core are only scalar-relativistic.", "The remaining notes are on the crystal's structure and ground state.", "The ground state's band edges weren't searched for again with spin–orbit coupling, so its gap with that may be too wide."]}, "run_times": {"this_property": ["Our DFT code, HSE06 single point with band energies (12 atoms, 3×3×3 k-mesh, bands at 9 k-points): 5.0 min on 16 vCPUs (Intel Xeon)."]}}